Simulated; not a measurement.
{"formula": "CuMgInTe3", "space_group": "Cm", "property": "point defect", "of": {"defect": "Te vacancy", "site": ["Te", "2a", 0.4985, 0, 0.2042]}, "method": {"name": "DD-RSH-CAM supercell at one k-point, with the atoms held where r²SCAN+rVV10 left them after a search in PBEsol, and corrected for its size", "program": "VASP 6.6.1, with our DFT code for the band gap and the permittivities, and pydefect 0.10.1 for the correction", "known_error": "Seven anion vacancies' levels were 0.2 eV from measured ones on average."}, "notes": ["Charges from +2 to −2 were calculated, in a supercell of 48 atoms whose images lie 10.9 Å apart. There, at one mean-value k-point, away from Γ, VASP relaxed 15 defect structures with PBEsol, and then, with r²SCAN+rVV10, the best at each charge that the defect held. A relaxation stops, often at its first step in the second functional, once it is predicted to gain under 4 meV more in the first or 8 meV in the second, and that gain is counted. One that runs out of steps may have up to 50 meV left. The size correction (after Kumagai and Oba) uses a static permittivity of 10.5 to 11.0 by axis. Of three sites it is on the one that is lowest at a charge of +2, by 0.13 and 0.21 eV in PBEsol. Its other charges were started only there, and on another site its levels may differ.", "Only the nearest neighbours are listed, so longer bonds may be left out.", "The remaining notes are on the crystal's structure and ground state.", "r²SCAN+rVV10 puts Cu's and Ag's filled d levels too high, so such a compound's gap is typically 0.6 to 1.1 eV too narrow, and can close.", "With spin–orbit coupling a gap in r²SCAN+rVV10 is usually too narrow, so it needn't be nearer the real one than the gap without."], "caution": "Some of these results are doubtful; see the notes after them.", "structure": {"cell": {"a": 14.748, "b": 4.443, "c": 6.277, "beta": 115.18}, "sites": [["Cu", "2a", 0, 0, 0], ["Mg", "2a", 0.3384, 0, 0.3245], ["In", "2a", 0.6631, 0, 0.6373], ["Te", "2a", 0.1572, 0, 0.9131], ["Te", "2a", 0.4985, 0, 0.2042], ["Te", "2a", 0.8448, 0, 0.5957]], "relaxed_in": "r²SCAN+rVV10", "starting_structure": "a calculated one, made by putting other elements into a structure from the Materials Project or the Crystallography Open Database and relaxing it with the learned potential PET-OMat"}, "values": {"host_band_gap_eV": 1.85, "stable_charges": [2, 0, -1], "further_charges_may_be_stable": true, "transition_levels": [{"charges": "+2/0", "above_valence_band_eV": 0.42, "below_conduction_band_eV": 1.43}, {"charges": "0/-1", "above_valence_band_eV": 1.82, "below_conduction_band_eV": 0.03}]}, "ground_state": {"method": "r²SCAN+rVV10", "program": "our DFT code", "energy_above_hull_meV_per_atom": 27, "magnetic_order": "none"}, "notes_on_the_results": {"notes": ["VASP then ran DD-RSH-CAM on five of the defect's structures and on the perfect cell, with the atoms held. Those are the states that were stable in r²SCAN or might become so, and the hybrid hasn't tested any other charge. The valence-band top is the perfect cell's highest level, moved by r²SCAN's step from its k-point to the true top, and the gap of 1.9 eV is DD-RSH-CAM's by our DFT code. These values leave out spin–orbit coupling, which narrows the ground state's gap by 0.12 eV. DD-RSH-CAM's share of exact exchange falls from 100% at short range to 12% at long range, which is the inverse of the crystal's electronic permittivity, and is half way between at 0.4 Å. In our tests DD-RSH-CAM gives Cu₂O its measured gap, but makes those of CuCl, CuBr and CuI 0.5 to 0.8 eV too wide.", "As the Fermi level rises through the gap, the defect's charge seems to go from +2 to 0, then −1. (+2/0) lies 0.42 eV above the valence-band top and 1.43 eV below the conduction-band bottom. It takes more than one electron at once (negative U), and there the charge +1 lies 0.56 eV higher. (0/−1) lies 1.82 eV above the valence-band top and 0.03 eV below the conduction-band bottom.", "Counting from the valence-band top, the study from r²SCAN+rVV10's energies, in HSE06's gap of 1.4 eV, has (+2/0) at 0.08 eV. That puts (+2/0) 1.34 eV below HSE06's conduction-band bottom.", "At a charge of +2, its 2 nearest Cu (at first 2.57 Å away) move about 0.7 Å outwards, its nearest Mg (at first 2.77 Å away) moves about 0.6 Å outwards, and its nearest In (at first 2.77 Å away) moves about 0.75 Å outwards. At a charge of 0, its 2 nearest Cu (at first 2.57 Å away) move about 0.6 Å outwards, its nearest Mg (at first 2.77 Å away) moves about 0.3 Å inwards, and its nearest In (at first 2.77 Å away) moves about 0.85 Å inwards. At a charge of −1, with one unpaired electron and 44% of the atoms' spin on one In and one Mg, one In atom nearby moves 1.1 Å towards the site, and then has 3 Te at 3.13 to 3.21 Å and 1 Mg at 3.21 Å.", "Not every starting structure settled in the search for a distortion that traps an electron at a charge of +2, so a lower state at a charge of +1 may have been missed.", "The study in r²SCAN has these doubts, which the hybrid hasn't tested. A separate search, for the crystal's doping limits, found this defect lower, with a formation energy at the valence-band top of 3.18 eV at a charge of −1 and 4.32 eV at −2, though perhaps on another site. So a stable charge or a level may be missing or wrong here.", "The level (0/−1) lies so near the conduction-band bottom that the charge −1 may not be stable."]}, "run_times": {"this_property": ["Our DFT code, r²SCAN DFPT permittivity and Born charges with their ground state (6 atoms, 135 k-points, further k-points of its own for the field's response): 55 s on 16 vCPUs (AMD EPYC).", "Our DFT code, RPA@r²SCAN dielectric matrix at one q-point with its ground state (6 atoms, 4 k-points, 776 empty bands, 150 eV screening cutoff): 22 s on 16 vCPUs (Intel Xeon).", "Our DFT code, DD-RSH-CAM single point (6 atoms, 72 k-points): 45 s on 16 vCPUs (AMD EPYC).", "Our DFT code, DD-RSH-CAM's screened stand-in single point with band energies (6 atoms, 72 k-points, bands at 3 k-points): 69 s on 16 vCPUs (AMD EPYC).", "Our DFT code, r²SCAN single point, 2 runs (6 atoms): 12 s (48 k-points) and 22 s (192 k-points) on 4 vCPUs (AMD EPYC).", "Our DFT code, r²SCAN single point with band energies, 2 runs (6 atoms, 135 k-points): 18 s (bands at 22 k-points) and 35 s (bands at 164 k-points) on 4 vCPUs (AMD EPYC).", "Our DFT code, HSE06 single point with band energies (6 atoms, 72 k-points, bands at 3 k-points): 80 s on 16 vCPUs (AMD EPYC).", "Our DFT code, r²SCAN single point with band energies (6 atoms, 135 k-points, bands at 4 k-points): 12 s on 4 vCPUs (Intel Xeon 6975P-C).", "Our DFT code, r²SCAN DFPT Γ-point phonons, permittivity and Born charges with their ground state (6 atoms, 135 k-points, further k-points of its own for the field's response): 4.6 min on 4 vCPUs (Intel Xeon 6975P-C).", "pydefect, finite-size charge corrections, 26 runs: 2 to 5 s each on 4 vCPUs, summing to 71 s.", "Its runs, timed or not, include those on the perfect crystal, and the semilocal search for the defect's structures."]}}